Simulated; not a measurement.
{"formula": "CsRuIO6", "space_group": "P312", "property": "band gap", "method": {"name": "HSE06, without phonons or spin–orbit coupling", "program": "dft", "known_error": "In our one test on a magnet of a 4d or 5d metal HSE06's gap was about 2 eV wider than the measured one, and in 44 magnetic insulators of 3d metals it missed by 0.7 eV on average."}, "notes": ["The least direct gap is taken within one spin.", "HSE06's band edges were sought on its k-mesh, at points where the ground state's bands lie at or near their edges, and where its own levels pointed to a narrower gap. So a place that symmetry doesn't fix is usually taken from those bands, and is only rough.", "Spin–orbit coupling, which is left out, may change this gap.", "Coordinates of k are in the reciprocal axes of the conventional cell.", "The remaining notes are on the crystal's structure and ground state.", "The magnetic orders were compared without spin–orbit coupling, which is strong on Ru, and can change which is lowest.", "r²SCAN can choose the wrong magnetic order, or give one to a crystal that really has none."], "caution": "The crystal's structure or ground state is in some doubt; see the notes after the results.", "values": {"band_gap_eV": 1.97, "gap_type": "indirect", "valence_top_at": "near k = (0.66, −0.33, 0.15)", "conduction_bottom_at": "M", "least_direct_gap_eV": 2.04, "least_direct_gap_at": "near k = (0.66, −0.33, 0.23)", "band_gap_with_spin_orbit_eV": null}, "structure": {"cell": {"a": 5.222, "c": 6.793}, "sites": [["Cs", "1a", 0, 0, 0], ["Ru", "1d", "1/3", "2/3", 0.5], ["I", "1f", "2/3", "1/3", 0.5], ["O", "6l", 0.3924, 0.0091, 0.6613]], "relaxed_in": "r²SCAN", "starting_structure": "a calculated one from the Alexandria database"}, "ground_state": {"method": "r²SCAN", "program": "dft", "energy_above_hull_meV_per_atom": 35, "band_gap_eV": 0.65, "band_gap_with_spin_orbit_eV": 0.62, "magnetic_order": "ferromagnetic", "kind_of_order_is_decided_in_this_method": false}, "notes_on_the_results": {"notes": ["Both edges belong to the minority spin.", "HSE06 with spin–orbit coupling isn't set up here for magnets. The change that the coupling makes in r²SCAN would leave a gap of 1.94 eV, but what it does to this partly filled shell there needn't hold in HSE06.", "The remaining notes are on the crystal's structure and ground state.", "The magnetic order is undecided, since the lowest states are too close to rank with confidence."]}, "run_times": {"this_property": ["HSE06 single point with band energies (9 atoms, 48 k-points, bands at 5 k-points, spin-polarised): 29 s on 16 vCPUs (Intel Xeon)."]}}